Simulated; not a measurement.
{"formula": "Y8Ge3PSe3", "space_group": "R-3m", "property": "Bader charges", "method": {"name": "r²SCAN+rVV10, with Bader's analysis of the density", "program": "our DFT code", "known_error": "In our tests on over 100 crystals, our DFT code's and VASP's mean charges of an element differed by 0.01 e in the median, and by about 0.3 e at most, in perchlorates, where our DFT code's match a calculation with all the electrons."}, "notes": ["Sites are numbered by element in the order of the structure's list, and are given only where an element's atoms differ by 0.05 e or more.", "A Bader charge is not an oxidation state: in a salt it's usually smaller, and in an alloy it also counts how the atoms share the space.", "Our own script averages the atoms' charges, and gives any maximum of the density on a bond between two like atoms of a non-metal or metalloid to those atoms.", "Electrons between the atoms, as in an electride, count as an atom's unless the density has a maximum there."], "values": {"mean_charges_e": {"Y": 1.64, "Ge": -2.15, "P": -1.95, "Se": -1.54}, "charges_of_unlike_sites_e": {"Y1": 1.74, "Y2": 1.61}, "mean_basin_volumes_Å3": {"Y": 18.5, "Ge": 35.1, "P": 31.2, "Se": 33.0}, "electrons_outside_the_atoms_per_formula_unit": 0.12}, "structure": {"cell": {"a": 8.185, "c": 19.944}, "sites": [["Y", "6c", 0, 0, 0.2459], ["Y", "18h", 0.1661, 0.8339, 0.5787], ["Ge", "9d", 0.5, 0, 0.5], ["P", "3b", 0, 0, 0.5], ["Se", "9e", 0.5, 0, 0]], "relaxed_in": "r²SCAN+rVV10", "starting_structure": "a calculated one from the Alexandria database"}, "ground_state": {"method": "r²SCAN+rVV10", "program": "our DFT code", "energy_above_hull_meV_per_atom": 77, "magnetic_order": "none"}, "notes_on_the_results": {"notes": ["The density has maxima away from the nuclei, whose 0.12 electrons per formula unit belong to no atom."]}, "run_times": {"this_property": ["Our DFT code, r²SCAN+rVV10 single point with Bader charges (15 atoms, 6×6×6 k-mesh): 27 s on 16 vCPUs (Intel Xeon)."]}}